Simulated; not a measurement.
{"material": "amorphous Ta₀.₆La₀.₄O₁.₈N₀.₂ on Si", "family": "amorphous insulators on silicon, germanium and other cubic channels", "design": {"channel": "Si", "host": "Ta", "guest": "La", "share": 0.4, "nitrogen": 0.1}, "what": "band alignment of amorphous Ta₀.₆La₀.₄O₁.₈N₀.₂ and Si(001), as the mean of 10 stacks", "method": "A stack is periodic, with two abrupt interfaces on Si(001), and has no native oxide, interlayer, hydrogen or fixed charge. The insulator has just enough extra anions to take the electrons of the faces' cut bonds. The insulator was melted and quenched between the faces by the learned potential PET-MAD, with every mass set to 25 u, under restraints that keep the channel whole, its back bonds free of anions, the anions apart and the film unpolarised. Then r²SCAN relaxed it for up to about eight steps at one k-point, with the channel's inner planes held, and lined up the two sides by the potentials at their atoms. The insulator's edges are medians over 6 cells of the glass alone, which PET-MAD quenched and r²SCAN relaxed. They are from PBE0 with 1/ε∞ of exact exchange, in one snapshot of PET-MAD's zero-point and 300 K vibrations. The channel's edges are HSE06's at r²SCAN's lattice, with the valence edge raised as spin–orbit coupling raises r²SCAN's. The code is our DFT code, but for the channel's lattice and spin–orbit shift and the glass's ε∞, which are VASP's. The optical permittivity is from r²SCAN in VASP.", "check_against_measurements": {"summary": "This method failed its check, against internal photoemission from one group on 12 channels and photoemission from seven groups on silicon. Between channels, a change in the insulator's conduction edge over the channel's valence edge was 0.68 eV off (root mean square), where 0.5 was allowed and predicting no change gives 0.70. A change of insulator was 0.69 eV off for electrons, against 0.64, and 0.87 for holes, against 0.92. Without silica, both were about twice as far off as predicting no change. Against internal photoemission, the conduction edges of insulators other than silica lay 0.5 eV too low on silicon, on average, and 0.5 eV too high on germanium. Barriers for holes were 0.7 eV too high on average, and Al₂O₃'s and HfO₂'s on silicon 0.9 to 2.3 eV too high. Nine of the alloy channels weren't compared, SiGe among them. The channel's gap, which the barrier for electrons subtracts, is unchecked, as are the density, the permittivity and the bonds.", "properties": {}}, "caveats": ["The potential feels no long-range field, and it sets where the ions near the interface end up, and so the interface's dipole. Melting eight pairs again in r²SCAN moved their mean barriers by up to 0.7 eV, and the standard errors leave that out.", "A stack has a gap if r²SCAN gives it over 0.3 eV at its one k-point. The others are averaged in, and the mean is unsound if they are the majority.", "By our own rule, a cell is partly crystallised if its cations' strongest Bragg peak is over half a perfect crystal's. Glassy ones have 0.15 to 0.4 of it, and some lie between.", "The hybrid's gaps of these glasses can miss those of real films by about 2 eV either way. Silica's is 9.9 eV against a measured 8.9 (Afanas'ev and Stesmans, 2000)."], "against_photoemission": "This very pair wasn't compared. In the check's Ta₂O₅ on Si, the barrier for holes is 0.53 eV above one group's measured value. Nitrogen moves the valence edge, and this design may miss by another amount.", "percent_of_stacks_with_a_gap": 100.0, "channel_gap_ev": 1.117, "values": {"electron_barrier_ev": 1.221, "hole_barrier_ev": 2.673, "insulator_gap_ev": 5.011, "density_g_cm3": 7.011, "optical_permittivity": 4.185}, "standard_errors_of_sampling": {"electron_barrier_ev": 0.142, "hole_barrier_ev": 0.134, "insulator_gap_ev": 0.052, "density_g_cm3": 0.061, "optical_permittivity": 0.054}, "standard_deviation_between_stacks_ev": 0.337, "with_the_glass_edges_from": {"r2scan": {"electron_barrier_ev": 0.552, "hole_barrier_ev": 2.003}, "hse06": {"electron_barrier_ev": 0.869, "hole_barrier_ev": 2.551}, "dielectric_dependent_pbe0_at_rest": {"electron_barrier_ev": 1.211, "hole_barrier_ev": 2.883}}, "partly_crystallised_but_counted_with_the_rest": {"stacks": "0 of 10", "cells_of_the_glass": "0 of 6"}, "definitions": "The barrier for holes is the channel's valence edge less the insulator's, and that for electrons is the insulator's conduction edge less the channel's. By our own rule, the glass's valence edge passes over one filled level for every 20 anions, which in oxides usually puts it 0.2 to 0.7 eV under the highest, and with nitrogen can put it further. Its conduction edge passes over up to as many empty levels that are spread over fewer than ten atoms.", "run_times": ["r²SCAN and HSE06 on the channel's crystal in our DFT code (8 atoms): 26 s on 16 vCPUs (Intel Xeon).", "melt, quench and vibrations of the glass with PET-MAD, 6 runs (96 atoms): 1,421 to 2,317 s each on 4 vCPUs (AMD EPYC).", "r²SCAN relaxation of the glass in our DFT code, 6 runs (96 atoms): 282 to 469 s each on 16 vCPUs (AMD EPYC, Intel Xeon).", "levels of the glass in our DFT code, once with HSE06 and twice with dielectric-dependent PBE0, 6 runs (96 atoms): 213 to 388 s each on 16 vCPUs (AMD EPYC).", "melt and quench of the insulator on the channel with PET-MAD, 10 runs (208 atoms): 756 to 1,163 s each on 16 vCPUs (AMD EPYC).", "r²SCAN relaxation of the stack in our DFT code, 10 runs (208 atoms): 144 to 258 s each on 16 vCPUs (AMD EPYC, Intel Xeon)."]}